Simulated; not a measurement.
{"formula": "Nb4GeC2S", "space_group": "P-6m2", "property": "electric field gradients and quadrupole couplings", "method": {"name": "r²SCAN", "program": "dft", "known_error": "In our tests on 74 crystals, 83 quadrupole couplings of various elements lay typically 10% from the measured ones, and within 25% four times in five, though small ones can be far off."}, "notes": ["The gradients are for atoms at rest. Vzz is the tensor's principal value of largest size. A coupling is the size of eQVzz/h, for the isotope's tabulated quadrupole moment Q (Stone, IAEA, INDC(NDS)-0833, 2021). A site's number counts its element's sites in the structure's order."], "caution": "Some of these results are doubtful; see the notes after them.", "values": {"sites": {"Nb1": {"Vzz_1e21_V_per_m2": 2.21, "asymmetry": 0.0, "Vzz_axis": "along c", "isotope": "93Nb", "quadrupole_coupling_size_MHz": 17.1, "highest_NQR_line_MHz": 2.86}, "Nb2": {"Vzz_1e21_V_per_m2": 0.81, "asymmetry": 0.0, "Vzz_axis": "along c", "isotope": "93Nb", "quadrupole_coupling_size_MHz": 6.28, "highest_NQR_line_MHz": 1.05}, "Ge": {"Vzz_1e21_V_per_m2": -12.6, "asymmetry": 0.0, "isotope": "73Ge", "quadrupole_coupling_size_MHz": 59.9, "highest_NQR_line_MHz": 9.98}, "C": {"Vzz_1e21_V_per_m2": 0.31, "asymmetry": 0.0}, "S": {"Vzz_1e21_V_per_m2": 3.02, "asymmetry": 0.0, "isotope": "33S", "quadrupole_coupling_size_MHz": 5.06, "highest_NQR_line_MHz": 2.53}}}, "structure": {"cell": {"a": 3.305, "c": 11.905}, "sites": [["Nb", "2g", 0, 0, 0.3506], ["Nb", "2h", "1/3", "2/3", 0.1628], ["Ge", "1a", 0, 0, 0], ["C", "2i", "2/3", "1/3", 0.2567], ["S", "1d", "1/3", "2/3", 0.5]], "relaxed_in": "r²SCAN", "starting_structure": "a calculated one from the Open Quantum Materials Database"}, "ground_state": {"method": "r²SCAN", "program": "dft", "energy_above_hull_meV_per_atom": 22, "magnetic_order": "none"}, "notes_on_the_results": {"notes": ["By Löwdin's projections, Nb1's d orbitals hold 4.13 electrons, and dxy + dx²−y² − (dxz + dyz)/2 − dz² is +0.12, with z along the axis of Vzz; Nb2's d orbitals hold 4.17 electrons, and dxy + dx²−y² − (dxz + dyz)/2 − dz² is −0.04, with z along the axis of Vzz. These counts move charge from anions to cations, so they compare only between sites with like neighbours, and to about 0.03 electron. A positive imbalance makes Vzz more positive, but uneven p orbitals, which aren't counted, often outweigh it.", "At Ge, C and S, a coarser mesh of k-points may change the gradient by up to a quarter, or by 0.04 × 10²¹ V/m² where it is small."]}, "run_times": {"this_property": ["r²SCAN single point with electric field gradients (8 atoms, 4,375 k-points): 13 s on 16 vCPUs (AMD EPYC).", "r²SCAN single point with electric field gradients (8 atoms, 2,166 k-points): 30 s on 4 vCPUs (AMD EPYC).", "r²SCAN single point (8 atoms, 1,125 k-points): 22 s on 4 vCPUs (AMD EPYC).", "Together these used 6.9 vCPU-minutes."]}}